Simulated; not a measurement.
{"property": "core-level binding energies and their shifts (XPS)", "surface": "bare NiSi(010), in the setting Pnma, whose b is the shortest axis", "species": "B2H6 (diborane), after a reaction on the surface. It is split into B2H5 (bonded to the surface's Ni and Si) and H (bonded to the surface's Si). Within the adsorbate 1 B–H bond opened.", "structure_from": "r²SCAN+rVV10 in our DFT code relaxed it, after a search with a learned potential. That search was for the whole adsorbate and met this product on the way, so other products may lie lower, and the barrier to it wasn't calculated. In that functional it lies at -1.33 eV from the clean slab and the free adsorbate.", "series": ["Core levels of the products of the adsorption of B2H6 on bare silicides and aluminides, changing the compound"], "slab": "The slab was cut from the bulk crystal, with 5 atomic layers. The lowest 2 are held at the bulk's places. Here its cell has 40 Ni, 40 Si, 2 B and 6 H in all, on 1.13 nm², which makes 0.89 of the added species per nm². This five-layer slab takes a (1×2) distortion of up to 0.5 Å, which is calculated and not a measured one, and an adsorbate can change it. The clean face is metastable, as a rearranged form of a slab of 80 atoms lies about 0.1 eV lower in r²SCAN+rVV10.", "definition": "A binding energy is the energy that takes one electron out of that atom's core shell, with the other electrons relaxed and the nuclei held, as in the main line of an X-ray photoelectron spectrum (XPS). It counts from the Fermi level. For a shift from a gas, the clean face's work function is added. A shift is this line less the other, so that a positive one is a higher binding energy. Its initial-state part is the change in the depth of the shell's Kohn–Sham level without a hole, and its final-state part is the rest, which is negative where the hole is better screened. Satellites, multiplets and vibrations are left out.", "method": "Plane-wave PAW DFT in VASP 6.6.1, in r²SCAN, RPBE and PBEsol, all on that one structure, with a cutoff of 450 eV, real-space projectors, Gaussian smearing of 0.15 eV, a shifted 3×3 mesh, and the Coulomb kernel cut off across the vacuum. The PAW files are Ni, Si_GW, B and H. Each energy is the difference of two self-consistent total energies, with and without the hole (ΔSCF). The hole is spherical and has no spin, and the rest of the core is frozen. The runs have no spin. The electron goes to the Fermi level. Our own classical correction, for a charge and its mirror image with the calculated dipole, takes out the repulsion of the hole's periodic images. Charges are Bader's, from critic2, and count the hole's own. They're only a rough guide to a shift, since a hole makes its atom's basin swell, and the border between two atoms of one element moves easily. So a species' gain of Bader electrons overstates what the hole draws from the slab, most of all where its atom is bonded to the surface. A bond here is a distance within about 0.4 Å of the sum of two covalent radii.", "scale": "The calculation gives only differences, so each functional is made to match one measured line of each element, which no shift depends on: B 1s at 199.98 eV in BCl3 gas (as given by Beach, 1985); Ni 2p3/2 at 852.8 eV from the Fermi level in NiAl (as given by Hsu et al., 1988); Si 2p3/2 at 107.1 eV in SiH4 gas (our estimate from the 107.3 eV that Ozaki et al., 2016 give for Si 2p, which we take for the doublet's centre).", "known_errors": "Our lab check was on faces of metals, clean and with atoms or small molecules. r²SCAN missed 19 measured shifts of the substrate's own top atoms by 0.07 eV on average, or 20% of their mean size (RPBE by 0.06 eV and PBEsol by 0.06 eV), and by 0.1 at most, and had the right sign in 15 of the 15 of 0.2 eV or more. It missed 34 binding energies by 0.20 eV on average, or 0.05% (RPBE by 0.26 eV and PBEsol by 0.27 eV), and by 0.7 at most. In a change of those from one species or surface to another it missed by 0.29 eV, or 23% of the changes' mean size. That met our own marks. It had no case like this one, with such a species on this sort of substrate, so these values' errors may be larger. The scale of Ni is set in a metallic crystal, and carries over to other materials less well. On such scales r²SCAN's binding energies of gases were off from measurements by -0.1 to +0.1 eV for Sn, -1.2 to -0.3 eV for Ti, -1.1 to -0.3 eV for Cr, +0.3 to +0.4 eV for Fe and +0.2 to +0.9 eV for Co (at most 0.3%), and no other element was tested. A distance between such a line and another element's has that error too, and shifts between like compounds should be surer. On the molecules by which we chose the PAW files, r²SCAN's shifts differed on average from those of all-electron PySCF, whose whole core relaxes, by 0.10 eV for B (3%; 5 molecules; 0.12 eV in the final-state part alone), 0.08 eV for Ni (8%; 3 molecules; 0.23 eV in the final-state part alone) and 0.18 eV for Si (7%; 6 molecules; 0.11 eV in the final-state part alone). In tests on Al, Cu or Ru, a line moved by 0.02 eV on average and 0.07 at most with the holes twice as far apart, at the same coverage (6 holes, in PBEsol); by 0.01 eV on average and 0.02 at most with a finer k-mesh (6 holes, in PBEsol); by 0.04 eV on average and 0.14 at most with a cutoff of 600 eV and exact projectors (6 holes, in r²SCAN). At the top of a tall species the holes' distance moved one by 0.11 eV. No thicker slab of a metal was tested. No shift of a surface species from a free molecule was checked against measurements, and such a one also has the error of the face's vacuum level. The lines are for this coverage, and include the field of the species in the other cells. In three PBEsol tests outside metals, a quarter of the coverage moved a line by 0.14 to 0.37 eV, or 14 to 27% of the species' change to the vacuum level. A line also depends on its structure: bonds 0.02 Å shorter moved one molecule's Hf 4f by 0.22 eV.", "substrate": {"about": "Its own lines are of a hole in a supercell of 96 atoms of the bulk crystal, at the slab's calculated lattice. The scales' crystals have lattices of their own, so even a pure metal's line can differ a little from the one that sets its scale.", "binding_energy_eV": {"Ni 2p3/2": {"r²SCAN": 853.74, "RPBE": 853.68, "PBEsol": 853.66}, "Si 2p3/2": {"r²SCAN": 99.57, "RPBE": 99.68, "PBEsol": 99.77}}, "clean_face's_work_function_eV": {"r²SCAN": 4.72, "RPBE": 4.54, "PBEsol": 4.73}, "work_function_with_the_species_in_r²SCAN_eV": 4.67}, "lines": [{"line": "B 1s", "atom": "B1", "which_is": "B in B2H5, bonded to 3 H and B, and to Si and Ni of the surface", "atoms_like_it_with_itself": 1, "bond_lengths_ang": {"H": [1.27, 1.32, 1.33], "B": [1.75], "surface Si": [1.98], "surface Ni": [2.21]}, "height_over_the_clean_face's_outermost_heavy_atom_ang": 1.9, "binding_energy_eV": {"r²SCAN": 189.8, "RPBE": 190.12, "PBEsol": 190.03}, "shifts": [{"from": "free B2H6's B bonded to 4 H and B", "eV": {"r²SCAN": -2.28, "RPBE": -2.44, "PBEsol": -2.24}, "initial-state_part_in_r²SCAN_eV": 1.39, "final-state_part_in_r²SCAN_eV": -3.67}], "in_r²SCAN": {"bader_charge_without_and_with_the_hole_e": [0.66, -0.72], "species'_gain_of_bader_electrons_with_the_hole": 0.96, "correction_for_the_hole's_images_already_included_eV": -0.01}}, {"line": "B 1s", "atom": "B2", "which_is": "B in B2H5, bonded to 4 H and B", "atoms_like_it_with_itself": 1, "bond_lengths_ang": {"H": [1.19, 1.19, 1.32, 1.32], "B": [1.75]}, "height_over_the_clean_face's_outermost_heavy_atom_ang": 3.5, "binding_energy_eV": {"r²SCAN": 189.24, "RPBE": 189.55, "PBEsol": 189.37}, "shifts": [{"from": "free B2H6's B bonded to 4 H and B", "eV": {"r²SCAN": -2.84, "RPBE": -3.02, "PBEsol": -2.91}, "initial-state_part_in_r²SCAN_eV": 0.22, "final-state_part_in_r²SCAN_eV": -3.06}], "in_r²SCAN": {"bader_charge_without_and_with_the_hole_e": [1.8, -0.18], "species'_gain_of_bader_electrons_with_the_hole": 0.83, "correction_for_the_hole's_images_already_included_eV": -0.05}}, {"line": "Ni 2p3/2", "atom": "Ni3", "which_is": "surface Ni bonded to H and 4 Si, and to B of the species", "atoms_like_it_with_itself": 1, "bond_lengths_ang": {"H": [1.71], "Si": [2.23, 2.28, 2.31, 2.34], "species B": [2.21]}, "height_over_the_clean_face's_outermost_heavy_atom_ang": 0.2, "binding_energy_eV": {"r²SCAN": 853.08, "RPBE": 853.04, "PBEsol": 853.05}, "shifts": [{"from": "the substrate's own line", "eV": {"r²SCAN": -0.66, "RPBE": -0.63, "PBEsol": -0.62}, "initial-state_part_in_r²SCAN_eV": -0.73, "final-state_part_in_r²SCAN_eV": 0.07}], "in_r²SCAN": {"bader_charge_without_and_with_the_hole_e": [-0.42, -0.04], "correction_for_the_hole's_images_already_included_eV": 0.0}}, {"line": "Si 2p3/2", "atom": "Si4", "which_is": "surface Si bonded to 4 Ni and Si, and to B of the species", "atoms_like_it_with_itself": 1, "bond_lengths_ang": {"Ni": [2.28, 2.36, 2.38, 2.47], "Si": [2.45], "species B": [1.98]}, "height_over_the_clean_face's_outermost_heavy_atom_ang": 0.1, "binding_energy_eV": {"r²SCAN": 99.1, "RPBE": 99.21, "PBEsol": 99.34}, "shifts": [{"from": "the substrate's own line", "eV": {"r²SCAN": -0.46, "RPBE": -0.46, "PBEsol": -0.43}, "initial-state_part_in_r²SCAN_eV": -0.42, "final-state_part_in_r²SCAN_eV": -0.04}], "in_r²SCAN": {"bader_charge_without_and_with_the_hole_e": [0.71, -0.48], "correction_for_the_hole's_images_already_included_eV": 0.0}}, {"line": "Si 2p3/2", "atom": "Si5", "which_is": "surface Si bonded to H, 4 Ni and Si", "atoms_like_it_with_itself": 1, "bond_lengths_ang": {"H": [1.5], "Ni": [2.28, 2.38, 2.45, 2.46], "Si": [2.46]}, "height_over_the_clean_face's_outermost_heavy_atom_ang": 0.1, "binding_energy_eV": {"r²SCAN": 99.17, "RPBE": 99.26, "PBEsol": 99.36}, "shifts": [{"from": "the substrate's own line", "eV": {"r²SCAN": -0.4, "RPBE": -0.41, "PBEsol": -0.4}, "initial-state_part_in_r²SCAN_eV": -0.51, "final-state_part_in_r²SCAN_eV": 0.11}], "in_r²SCAN": {"bader_charge_without_and_with_the_hole_e": [0.84, -0.07], "correction_for_the_hole's_images_already_included_eV": 0.0}}], "agreement_of_the_functionals": {"shifts_whose_sign_they_agree_on": 5, "shifts_whose_sign_they_disagree_on": 0, "their_mean_span": "0.09 eV, or 7% of the shifts' mean size"}, "clean_face's_top_atoms'_binding_energies_in_r²SCAN_eV": ["Si bonded to 4 Ni and Si, 0.0 Å deep: 98.99", "Ni bonded to 4 Si, 0.0 Å deep: 852.90", "Si bonded to 5 Ni, 0.0 Å deep: 99.49", "Ni bonded to 5 Si, 0.1 Å deep: 852.82", "Ni bonded to 6 Si, 1.4 Å deep: 853.49", "Si bonded to 6 Ni and Si, 1.7 Å deep: 99.35", "Ni bonded to 6 Si, 2.0 Å deep: 853.55"], "structure": {"about": "In Å, with z along the outward normal. The atoms with lines are numbered, and the rest of the species and the slab's nearest atoms follow.", "cell_ang": [[10.179, 0.0, 0.0], [0.0, 11.095, 0.0], [0.0, 0.0, 21.0]], "atoms": ["B1 0.00 0.00 0.00", "B2 0.45 -0.33 1.66", "Ni3 -0.98 1.07 -1.67", "Si4 0.65 -0.51 -1.80", "Si5 -1.86 -3.11 -1.72", "H -0.19 0.18 2.52", "H -0.31 -0.99 0.83", "H 1.39 -1.03 1.88", "H 0.87 0.59 0.80", "H -1.05 0.71 0.00", "H -1.47 -2.56 -0.38", "Si -0.06 1.92 -3.51", "Ni -3.55 -4.63 -1.87", "Si -2.41 0.16 -3.24", "Si -1.75 3.26 -1.90", "Ni 1.62 -2.13 -3.22", "Ni -0.89 -1.52 -3.31", "Ni -3.42 -2.09 -3.20", "Si 2.53 0.10 -3.26", "Si -0.04 -3.73 -3.27", "Ni -1.00 -5.40 -1.96", "Ni 1.57 1.77 -1.96", "Ni -3.52 1.75 -1.96", "Si -2.57 -5.60 -3.56", "Si 0.72 -1.01 -5.06", "Si -1.83 -2.65 -5.07", "Ni -0.97 0.51 -5.12", "Si -5.03 -3.72 -3.29"]}, "run_times": ["the ground state of a slab in VASP, in PBEsol and then RPBE and then r²SCAN (88 atoms): 1,469 s on 16 vCPUs (AMD EPYC).", "a core hole of a slab in VASP, in PBEsol and then RPBE and then r²SCAN, 5 runs (88 atoms): 1,090 to 1,842 s each on 16 vCPUs (AMD EPYC, Intel Xeon)."]}